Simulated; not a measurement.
{"formula": "Sr3AlAs3", "space_group": "Cmce", "property": "electric field gradients and quadrupole couplings", "method": {"name": "r²SCAN+rVV10", "program": "dft", "known_error": "In our tests on 74 crystals, 83 quadrupole couplings of various elements lay typically 10% from the measured ones, and within 25% four times in five, though small ones can be far off."}, "notes": ["The gradients are for atoms at rest. Vzz is the tensor's principal value of largest size. A coupling is the size of eQVzz/h, for the isotope's tabulated quadrupole moment Q (Stone, IAEA, INDC(NDS)-0833, 2021). A site's number counts its element's sites in the structure's order.", "The remaining notes are on the crystal's structure and ground state.", "The gap in r²SCAN+rVV10 is typically 20 to 30% too narrow, by our tests."], "caution": "Some of these results are doubtful; see the notes after them.", "structure": {"cell": {"a": 19.129, "b": 6.564, "c": 12.688}, "sites": [["Sr", "8f", 0, 0.174, 0.1512], ["Sr", "16g", 0.1769, 0.1877, 0.8687], ["Al", "8d", 0.4153, 0, 0], ["As", "8f", 0, 0.2096, 0.3976], ["As", "16g", 0.1586, 0.2042, 0.6201]], "relaxed_in": "r²SCAN+rVV10", "starting_structure": "a measured one from the Crystallography Open Database"}, "values": {"sites": {"Sr1": {"Vzz_1e21_V_per_m2": 3.55, "asymmetry": 0.77, "isotope": "87Sr", "quadrupole_coupling_size_MHz": 26.1, "highest_NQR_line_MHz": 4.14}, "Sr2": {"Vzz_1e21_V_per_m2": -2.42, "asymmetry": 0.83, "isotope": "87Sr", "quadrupole_coupling_size_MHz": 17.9, "highest_NQR_line_MHz": 2.8}, "Al": {"Vzz_1e21_V_per_m2": -0.68, "asymmetry": 0.8, "isotope": "27Al", "quadrupole_coupling_size_MHz": 2.43, "highest_NQR_line_MHz": 0.663}, "As1": {"Vzz_1e21_V_per_m2": -7.41, "asymmetry": 0.7, "Vzz_axis": "at 89° to its shortest bond (to Al)", "isotope": "75As", "quadrupole_coupling_size_MHz": 55.7, "highest_NQR_line_MHz": 30.0}, "As2": {"Vzz_1e21_V_per_m2": 8.36, "asymmetry": 0.56, "Vzz_axis": "towards a neighbouring Al", "isotope": "75As", "quadrupole_coupling_size_MHz": 62.9, "highest_NQR_line_MHz": 33.0}}}, "ground_state": {"method": "r²SCAN+rVV10", "program": "dft", "energy_above_hull_meV_per_atom": 0, "magnetic_order": "none"}, "notes_on_the_results": {"notes": ["By Löwdin's projections, As1's p orbital along the axis of Vzz holds 1.45 electrons, and the two across it 1.28 each on average; As2's p orbital along the axis of Vzz holds 1.23 electrons, and the two across it 1.42 each on average. These counts move charge from anions to cations, so they compare only between sites with like neighbours, and to about 0.03 electron. In our tests an imbalance of under 0.2 electron followed the gradient poorly.", "Where the asymmetry is near 1, Vzz's sign and axis say little.", "The remaining notes are on the crystal's structure and ground state.", "Learned potentials relaxed some other structures of this formula and put them higher, and DFT didn't calculate them, so one may still be lower."]}, "run_times": {"this_property": ["r²SCAN+rVV10 single point with electric field gradients (28 atoms, 48 k-points): 30 s on 16 vCPUs (Intel Xeon).", "r²SCAN+rVV10 single point (28 atoms, 48 k-points): 29 s on 16 vCPUs (AMD EPYC).", "Together these used 16 vCPU-minutes."]}}